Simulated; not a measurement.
{"property": "core-level binding energies and their shifts (XPS)", "surface": "Ir(111), with a quarter layer of O in fcc hollows (2×2)", "species": "C4F6 (hexafluorobutadiene), adsorbed whole. 1 of its C is bonded to 1 O of the surface; 3 of its C are each bonded to 1 Ir of the surface; 1 of its F is bonded to 1 Ir of the surface. Within the slab 2 Ir–O bonds opened.", "structure_from": "r²SCAN+rVV10 in our DFT code relaxed it, after a search with a learned potential. It's the lowest structure found in which the adsorbate stays whole, but the search also met a lower product of a reaction. In that functional it lies at -3.00 eV from the clean slab and the free adsorbate.", "series": ["Core levels after adsorption of the fluorocarbons on Ir(111), with a quarter layer of O in fcc hollows (2×2), changing the carbon frame", "Core levels after adsorption of C4F6 on metals with adsorbed O, changing the metal, with its usual cover of O"], "slab": "The slab was cut from the bulk crystal, with 4 atomic layers. The lowest 2 are held at the bulk's places. Here its cell has 64 Ir, 4 O, 6 F and 4 C in all, on 1.02 nm², which makes 0.98 of the added species per nm².", "definition": "A binding energy is the energy that takes one electron out of that atom's core shell, with the other electrons relaxed and the nuclei held, as in the main line of an X-ray photoelectron spectrum (XPS). It counts from the Fermi level. For a shift from a gas, the clean face's work function is added. A shift is this line less the other, so that a positive one is a higher binding energy. Its initial-state part is the change in the depth of the shell's Kohn–Sham level without a hole, and its final-state part is the rest, which is negative where the hole is better screened. Satellites, multiplets and vibrations are left out.", "method": "Plane-wave PAW DFT in VASP 6.6.1, in r²SCAN, RPBE and PBEsol, all on that one structure, with a cutoff of 450 eV, real-space projectors, Gaussian smearing of 0.15 eV, a shifted 3×3 mesh, and the Coulomb kernel cut off across the vacuum. The PAW files are Ir, O, F and C. Each energy is the difference of two self-consistent total energies, with and without the hole (ΔSCF). The hole is spherical and has no spin, and the rest of the core is frozen. The runs have no spin. The electron goes to the Fermi level. Our own classical correction, for a charge and its mirror image with the calculated dipole, takes out the repulsion of the hole's periodic images. Charges are Bader's, from critic2, and count the hole's own. They're only a rough guide to a shift, since a hole makes its atom's basin swell, and the border between two atoms of one element moves easily. So a species' gain of Bader electrons overstates what the hole draws from the slab, most of all where its atom is bonded to the surface. A bond here is a distance within about 0.4 Å of the sum of two covalent radii.", "scale": "The calculation gives only differences, so each functional is made to match one measured line of each element, which no shift depends on: F 1s at 694.31 eV in HF gas (as given by Beach, 1985); C 1s at 290.84 eV in CH4 gas (as given by Wang and Chong, 2025); Ir 4f7/2 at 60.8 eV from the Fermi level in iridium (as given by the X-Ray Data Booklet); O 1s at 539.9 eV in H2O gas (as given by Ozaki et al., 2016).", "known_errors": "Our lab check was on faces of metals, clean and with atoms or small molecules. r²SCAN missed 19 measured shifts of the substrate's own top atoms by 0.07 eV on average, or 20% of their mean size (RPBE by 0.06 eV and PBEsol by 0.06 eV), and by 0.1 at most, and had the right sign in 15 of the 15 of 0.2 eV or more. It missed 34 binding energies by 0.20 eV on average, or 0.05% (RPBE by 0.26 eV and PBEsol by 0.27 eV), and by 0.7 at most. In a change of those from one species or surface to another it missed by 0.29 eV, or 23% of the changes' mean size. That met our own marks. It had no case like this one, with such a species on this sort of substrate, so these values' errors may be larger. On the molecules by which we chose the PAW files, r²SCAN's shifts differed on average from those of all-electron PySCF, whose whole core relaxes, by 0.03 eV for F (3%; 8 molecules; 0.01 eV in the final-state part alone), 0.05 eV for C (1%; 10 molecules; 0.03 eV in the final-state part alone) and 0.03 eV for O (2%; 8 molecules; 0.05 eV in the final-state part alone). No all-electron calculation has tested the frozen core of Ir. In tests on Al, Cu or Ru, a line moved by 0.02 eV on average and 0.07 at most with the holes twice as far apart, at the same coverage (6 holes, in PBEsol); by 0.01 eV on average and 0.02 at most with a finer k-mesh (6 holes, in PBEsol); by 0.04 eV on average and 0.14 at most with a cutoff of 600 eV and exact projectors (6 holes, in r²SCAN). At the top of a tall species the holes' distance moved one by 0.11 eV. No thicker slab of a metal was tested. No shift of a surface species from a free molecule was checked against measurements, and such a one also has the error of the face's vacuum level. The lines are for this coverage, and include the field of the species in the other cells. In three PBEsol tests outside metals, a quarter of the coverage moved a line by 0.14 to 0.37 eV, or 14 to 27% of the species' change to the vacuum level. A line also depends on its structure: bonds 0.02 Å shorter moved one molecule's Hf 4f by 0.22 eV.", "substrate": {"about": "Its own lines are of a hole in a supercell of 64 atoms of the bulk crystal, at the slab's calculated lattice. The scales' crystals have lattices of their own, so even a pure metal's line can differ a little from the one that sets its scale.", "binding_energy_eV": {"Ir 4f7/2": {"r²SCAN": 60.81, "RPBE": 60.81, "PBEsol": 60.81}}, "clean_face's_work_function_eV": {"r²SCAN": 5.71, "RPBE": 5.47, "PBEsol": 5.73}, "work_function_with_the_species_in_r²SCAN_eV": 6.28}, "lines": [{"line": "F 1s", "atom": "F1", "which_is": "F in C4F6, bonded to C, and to Ir of the surface", "atoms_like_it_with_itself": 1, "bond_lengths_ang": {"C": [1.47], "surface Ir": [2.33]}, "height_over_the_clean_face's_outermost_heavy_atom_ang": 1.0, "binding_energy_eV": {"r²SCAN": 684.91, "RPBE": 684.85, "PBEsol": 684.93}, "shifts": [{"from": "free C4F6's F bonded to C (the one at 694.79 eV in r²SCAN, 1.31 Å from its heavy neighbour)", "eV": {"r²SCAN": -4.17, "RPBE": -4.27, "PBEsol": -4.11}, "initial-state_part_in_r²SCAN_eV": -0.9, "final-state_part_in_r²SCAN_eV": -3.27}], "in_r²SCAN": {"bader_charge_without_and_with_the_hole_e": [-0.62, 0.01], "species'_gain_of_bader_electrons_with_the_hole": 0.54, "correction_for_the_hole's_images_already_included_eV": -0.03}}, {"line": "C 1s", "atom": "C2", "which_is": "C in C4F6, bonded to 2 F and C, and to Ir of the surface", "atoms_like_it_with_itself": 1, "bond_lengths_ang": {"F": [1.36, 1.36], "C": [1.54], "surface Ir": [2.07]}, "height_over_the_clean_face's_outermost_heavy_atom_ang": 0.9, "binding_energy_eV": {"r²SCAN": 287.62, "RPBE": 287.57, "PBEsol": 287.7}, "shifts": [{"from": "free C4F6's C bonded to 2 F and C", "eV": {"r²SCAN": -2.76, "RPBE": -2.68, "PBEsol": -2.53}, "initial-state_part_in_r²SCAN_eV": 0.06, "final-state_part_in_r²SCAN_eV": -2.82}], "in_r²SCAN": {"bader_charge_without_and_with_the_hole_e": [1.17, 0.33], "species'_gain_of_bader_electrons_with_the_hole": 0.87, "correction_for_the_hole's_images_already_included_eV": -0.01}}, {"line": "C 1s", "atom": "C3", "which_is": "C in C4F6, bonded to F and 2 C, and to Ir of the surface", "atoms_like_it_with_itself": 2, "bond_lengths_ang": {"F": [1.36], "C": [1.43, 1.53], "surface Ir": [2.1]}, "height_over_the_clean_face's_outermost_heavy_atom_ang": 1.0, "binding_energy_eV": {"r²SCAN": 286.23, "RPBE": 286.19, "PBEsol": 286.32}, "shifts": [{"from": "free C4F6's C bonded to 2 C and F", "eV": {"r²SCAN": -2.22, "RPBE": -2.19, "PBEsol": -2.04}, "initial-state_part_in_r²SCAN_eV": 0.94, "final-state_part_in_r²SCAN_eV": -3.16}], "in_r²SCAN": {"bader_charge_without_and_with_the_hole_e": [0.57, -0.39], "species'_gain_of_bader_electrons_with_the_hole": 0.88, "range_of_the_like_atoms'_initial-state_shifts_from_this_one_eV": [0.0, 0.32], "correction_for_the_hole's_images_already_included_eV": -0.01}}, {"line": "C 1s", "atom": "C4", "which_is": "C in C4F6, bonded to 2 F and C, and to O of the surface", "atoms_like_it_with_itself": 1, "bond_lengths_ang": {"F": [1.34, 1.47], "C": [1.53], "surface O": [1.29]}, "height_over_the_clean_face's_outermost_heavy_atom_ang": 1.4, "binding_energy_eV": {"r²SCAN": 289.38, "RPBE": 289.17, "PBEsol": 289.24}, "shifts": [{"from": "free C4F6's C bonded to 2 F and C", "eV": {"r²SCAN": -1.01, "RPBE": -1.07, "PBEsol": -0.99}, "initial-state_part_in_r²SCAN_eV": 1.0, "final-state_part_in_r²SCAN_eV": -2.01}], "in_r²SCAN": {"bader_charge_without_and_with_the_hole_e": [1.83, 0.69], "species'_gain_of_bader_electrons_with_the_hole": 1.27, "correction_for_the_hole's_images_already_included_eV": -0.03}}, {"line": "F 1s", "atom": "F5", "which_is": "F in C4F6, bonded to C", "atoms_like_it_with_itself": 5, "bond_lengths_ang": {"C": [1.34]}, "height_over_the_clean_face's_outermost_heavy_atom_ang": 2.7, "binding_energy_eV": {"r²SCAN": 685.98, "RPBE": 686.01, "PBEsol": 686.04}, "shifts": [{"from": "free C4F6's F bonded to C (the mean of 5 such atoms, at 694.35 eV in r²SCAN, which lie from 693.71 to 694.79)", "eV": {"r²SCAN": -2.66, "RPBE": -2.67, "PBEsol": -2.56}, "initial-state_part_in_r²SCAN_eV": -0.64, "final-state_part_in_r²SCAN_eV": -2.02}], "in_r²SCAN": {"bader_charge_without_and_with_the_hole_e": [-0.64, 0.05], "species'_gain_of_bader_electrons_with_the_hole": 0.62, "range_of_the_like_atoms'_initial-state_shifts_from_this_one_eV": [-0.17, 0.53], "correction_for_the_hole's_images_already_included_eV": -0.15}}, {"line": "Ir 4f7/2", "atom": "Ir6", "which_is": "surface Ir bonded to 9 Ir, and to 2 C of the species", "atoms_like_it_with_itself": 1, "bond_lengths_ang": {"Ir": "2.70 to 2.88", "species C": [2.1, 2.21]}, "height_over_the_clean_face's_outermost_heavy_atom_ang": -1.0, "binding_energy_eV": {"r²SCAN": 60.81, "RPBE": 60.79, "PBEsol": 60.78}, "shifts": [{"from": "the substrate's own line", "eV": {"r²SCAN": 0.0, "RPBE": -0.02, "PBEsol": -0.03}, "initial-state_part_in_r²SCAN_eV": -0.27, "final-state_part_in_r²SCAN_eV": 0.27}], "in_r²SCAN": {"bader_charge_without_and_with_the_hole_e": [0.07, -0.09], "correction_for_the_hole's_images_already_included_eV": 0.0}}, {"line": "O 1s", "atom": "O7", "which_is": "surface O bonded to Ir, and to C of the species", "atoms_like_it_with_itself": 1, "bond_lengths_ang": {"Ir": [2.06], "species C": [1.29]}, "height_over_the_clean_face's_outermost_heavy_atom_ang": 0.8, "binding_energy_eV": {"r²SCAN": 530.58, "RPBE": 530.61, "PBEsol": 530.75}, "in_r²SCAN": {"bader_charge_without_and_with_the_hole_e": [-1.11, -0.7], "correction_for_the_hole's_images_already_included_eV": -0.02}}, {"line": "Ir 4f7/2", "atom": "Ir8", "which_is": "surface Ir bonded to 9 Ir, and to C of the species", "atoms_like_it_with_itself": 1, "bond_lengths_ang": {"Ir": "2.70 to 2.78", "species C": [2.07]}, "height_over_the_clean_face's_outermost_heavy_atom_ang": -1.1, "binding_energy_eV": {"r²SCAN": 60.44, "RPBE": 60.44, "PBEsol": 60.44}, "shifts": [{"from": "the substrate's own line", "eV": {"r²SCAN": -0.37, "RPBE": -0.37, "PBEsol": -0.37}, "initial-state_part_in_r²SCAN_eV": -0.56, "final-state_part_in_r²SCAN_eV": 0.19}], "in_r²SCAN": {"bader_charge_without_and_with_the_hole_e": [0.07, -0.1], "correction_for_the_hole's_images_already_included_eV": 0.0}}, {"line": "Ir 4f7/2", "atom": "Ir9", "which_is": "surface Ir bonded to 9 Ir, and to F of the species", "atoms_like_it_with_itself": 1, "bond_lengths_ang": {"Ir": "2.62 to 2.78", "species F": [2.33]}, "height_over_the_clean_face's_outermost_heavy_atom_ang": -1.3, "binding_energy_eV": {"r²SCAN": 60.58, "RPBE": 60.56, "PBEsol": 60.58}, "shifts": [{"from": "the substrate's own line", "eV": {"r²SCAN": -0.23, "RPBE": -0.25, "PBEsol": -0.23}, "initial-state_part_in_r²SCAN_eV": -0.19, "final-state_part_in_r²SCAN_eV": -0.04}], "in_r²SCAN": {"bader_charge_without_and_with_the_hole_e": [0.12, -0.05], "correction_for_the_hole's_images_already_included_eV": 0.0}}], "agreement_of_the_functionals": {"shifts_whose_sign_they_agree_on": 7, "shifts_whose_sign_they_disagree_on": 0, "other_shifts_within_0.1_eV_of_zero_in_one_or_more": 1, "their_mean_span": "0.10 eV, or 6% of the shifts' mean size"}, "clean_face's_top_atoms'_binding_energies_in_r²SCAN_eV": ["O bonded to 3 Ir, 0.0 Å deep: 530.22", "Ir bonded to O and 9 Ir, 1.2 Å deep: 60.71", "Ir bonded to 9 Ir, 1.3 Å deep: 60.08", "Ir bonded to 12 Ir, 3.4 Å deep: 60.88"], "structure": {"about": "In Å, with z along the outward normal. The atoms with lines are numbered, and the rest of the species and the slab's nearest atoms follow.", "cell_ang": [[10.844, 0.0, 0.0], [-5.422, 9.391, 0.0], [0.0, 0.0, 21.0]], "atoms": ["F1 0.00 0.00 0.00", "C2 -3.03 0.04 -0.11", "C3 -1.24 2.06 0.03", "C4 0.10 1.42 0.38", "F5 0.24 1.36 1.71", "Ir6 -1.79 2.07 -1.99", "O7 1.12 1.96 -0.20", "Ir8 -3.11 -0.28 -2.16", "Ir9 -0.39 -0.32 -2.28", "F -4.23 -0.06 0.51", "F -2.22 -0.83 0.55", "C -2.56 1.49 0.00", "F -3.50 2.29 0.54", "F -1.21 3.30 0.60", "Ir 0.97 2.08 -2.25", "O 4.96 1.28 -1.00", "Ir -0.42 -1.83 -4.42", "Ir 0.91 -2.62 -2.22", "Ir 0.94 0.52 -4.44", "Ir -1.74 -2.63 -2.22", "Ir -1.78 0.51 -4.41", "Ir 2.29 -0.27 -2.30", "Ir -3.15 4.39 -2.23", "Ir -4.54 -2.59 -2.20", "Ir -4.50 2.13 -2.26", "Ir -0.43 4.41 -2.27", "Ir -5.85 -0.34 -2.21", "Ir -3.13 -1.82 -4.44", "Ir -4.47 0.51 -4.45", "Ir -0.43 2.84 -4.40", "Ir -3.13 2.85 -4.42", "O -3.15 -3.41 -0.97", "Ir 3.62 2.11 -2.24", "Ir 2.31 4.40 -2.23"]}, "run_times": ["the ground state of a slab in VASP, in PBEsol and then RPBE and then r²SCAN (78 atoms): 2,527 s on 16 vCPUs (AMD EPYC).", "a core hole of a slab in VASP, in PBEsol and then RPBE and then r²SCAN, 9 runs (78 atoms): 1,978 to 3,084 s each on 16 vCPUs (AMD EPYC, Intel Xeon)."]}